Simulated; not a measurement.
{"formula": "GeRuS", "space_group": "Pmn2_1", "property": "band gap", "method": {"name": "HSE06, without phonons or spin–orbit coupling, but for the values that name the coupling", "program": "dft", "known_error": "In our tests on 13 compounds of Ru, Rh or Os without moments, to which it gave under 2.3 eV, HSE06's gap was always wider than the measured one, by 0.35 eV on average."}, "notes": ["HSE06's band edges were sought on its k-mesh, at points where the ground state's bands lie at or near their edges, and where its own levels pointed to a narrower gap. So a place that symmetry doesn't fix is usually taken from those bands, and is only rough.", "Coordinates of k are in the reciprocal axes of the conventional cell."], "values": {"band_gap_eV": 1.34, "gap_type": "indirect", "valence_top_at": "zone-boundary point k = (0.5, 0, 0.5)", "conduction_bottom_at": "near k = (0.19, 0, 0)", "least_direct_gap_eV": 1.67, "least_direct_gap_at": "near k = (0.23, 0, 0.33)", "band_gap_with_spin_orbit_eV": 1.29}, "structure": {"cell": {"a": 2.969, "b": 5.312, "c": 6.063}, "sites": [["Ge", "2a", 0, 0.0794, 0], ["Ru", "2a", 0, 0.2752, 0.3592], ["S", "2a", 0, 0.4236, 0.7373]], "relaxed_in": "r²SCAN", "starting_structure": "a calculated one from the Alexandria database"}, "ground_state": {"method": "r²SCAN", "program": "dft", "energy_above_hull_meV_per_atom": 20, "band_gap_eV": 0.8, "magnetic_order": "none"}, "notes_on_the_results": {"notes": ["The gap with spin–orbit coupling is HSE06's, less the 0.05 eV that the coupling takes from the gap in r²SCAN on this structure.", "The remaining notes are on the crystal's structure and ground state.", "The crystal lies 20 meV per atom above another structure of this formula, one from Alexandria in space group Pmn2_1 too but with its atoms arranged differently."]}, "run_times": {"this_property": ["HSE06 single point with band energies (6 atoms, 225 k-points, bands at 11 k-points): 23 s on 16 vCPUs (AMD EPYC).", "r²SCAN+SOC single point with band energies (6 atoms, 168 k-points, with a search for the band edges over many further k-points): 11 s on 16 vCPUs (AMD EPYC).", "Together these used 9.1 vCPU-minutes.", "Of these, the runs added for a study of the band edges with spin–orbit coupling (methods run: r²SCAN+SOC) used 2.9 vCPU-minutes.", "A calculation may also rest on runs that weren't added for it."]}}